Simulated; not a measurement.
{"formula": "LaPdBi2", "space_group": "I4/mmm", "property": "optical response and colour of a metal", "method": {"name": "r²SCAN+rVV10", "program": "dft", "known_error": "In our tests on 21 metals, its reflectance near 633 nm missed the measured one by 4 percentage points in the median, but by 19 to 28 in copper, TiN and AuAl₂, and in an earlier test by 38 in VN."}, "notes": ["The spectrum is that of independent particles, without local fields or spin–orbit coupling. The free electrons' damping isn't calculated, but taken as 0.1 eV. The transitions between bands are smeared by 0.1 eV, and their lifetimes, which would smooth peaks and dips, are left out.", "A reflectance is a flat surface's at normal incidence, and the colour is that of its mirror reflection in daylight. They and ε are means over polarisations. The film is free-standing and has that mean ε, and the sunlight is AM1.5G. The sphere is far smaller than the wavelength, and a value for a range is a mean over photon energy.", "r²SCAN+rVV10 misplaces the f levels of La, so the transitions from or to them are unreliable.", "The lowest plasmon is taken as the first energy at which ε₁ rises through zero with an ε₂ under 2, or under 5 if that zero is sharp. The strongest peak of energy loss can lie far higher. Over 8 eV ε₁ often grazes zero, so the plasmon can be many eV wide, and another zero could have counted. Its energy hasn't been tested against measurement."], "structure": {"cell": {"a": 4.693, "c": 19.616}, "sites": [["La", "4e", 0, 0, 0.1296], ["Pd", "4d", 0, 0.5, 0.25], ["Bi", "4c", 0, 0.5, 0], ["Bi", "4e", 0, 0, 0.3268]], "relaxed_in": "r²SCAN+rVV10", "starting_structure": "a calculated one from the Alexandria database"}, "values": {"unscreened_plasma_energy_of_free_electrons_eV": 3.87, "least_unscreened_plasma_energy_over_polarisations_eV": 2.76, "polarisation_of_plasmon_and_onset": "across c", "lowest_plasmon_eV": 12.66, "interband_onset_eV": null, "reflectance_percent": {"450 nm": 46, "550 nm": 50, "633 nm": 54, "650 nm": 54}, "permittivity_at_633_nm": {"ε1": -1.7, "ε2": 16}, "interband_ε2": {"0.5 eV": 75, "0.75 eV": 50, "1 eV": 29, "1.25 eV": 19, "1.5 eV": 15, "2 eV": 15, "3 eV": 12, "5 eV": 7.8}, "plasmonic_quality_−ε1/ε2_at_633_nm": 0.1, "colour_CIELAB": {"L*": 77, "a*": 1, "b*": 5, "C*": 5}, "sunlight_absorbed_by_an_opaque_piece_percent": 42, "daylight_through_a_10_nm_film_percent": 31, "width_of_hyperbolic_range_eV": 0.0, "absorption_of_a_small_sphere_in_water_um2_per_um3": {"400 to 700 nm": 18, "700 to 1350 nm": 6.4}, "mean_interband_ε2_from_800_to_2500_nm": 34}, "ground_state": {"method": "r²SCAN+rVV10", "program": "dft", "energy_above_hull_meV_per_atom": 12, "magnetic_order": "none"}, "notes_on_the_results": {"notes": ["The free electrons' plasma energy is 3.87 eV (4.3 across c and 2.8 along c). The plasmon is given for light polarised across c, where the crystal conducts best. With the transitions between bands, the lowest plasmon lies at 12.66 eV, where that polarisation's ε₁ rises through zero and ε₂, with the free electrons' part, is 0.95.", "For light polarised across c, the ε₂ of the transitions between bands is already over 1 at 0.3 eV, the lowest energy that is looked at, so no onset is given. A clear window, in which it stays under 1 just above the plasmon, is looked for only where the plasmon lies under 5 eV.", "At 633 nm, by axis, ε is −5.9 + 16i across c and 6.8 + 16i along c. Depending on the polarisation, it reflects 59% across c and 45% along c, a contrast of 13 points by the unrounded values.", "The absorption of a small sphere of it in water has no strong, clear peak between 0.5 and 5 eV, but rises to 67 μm² per μm³ by 5 eV. The sphere's plasmon needs ε₁ near −3.5 and a small ε₂.", "From 1.11 eV to 4.39 eV, ε₁ is negative for one polarisation and positive for another. But to count as hyperbolic it has to be larger in size than ε₂ in both, and no such range is 0.05 eV wide. Within that stretch it comes nearest at 1.54 eV, where ε is −8.9 + 18i across c and 6.1 + 12i along c.", "The remaining notes are on the crystal's structure and ground state.", "Another structure of this formula, one built by analogy in space group P4/nmm, lies 7 meV per atom below the crystal."]}, "run_times": {"this_property": ["r²SCAN+rVV10 single point with independent-particle optics (8 atoms, 392 k-points, 196-point k-mesh for the optics, 154 bands, k·p interpolation between the k-points): 83 s on 4 vCPUs (Intel Xeon)."]}}